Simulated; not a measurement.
{"material": "amorphous Ga₃₀As₂₁Se₄₉", "nominal_atomic_percent": {"As": 21.0, "Ga": 30.0, "Se": 49.0}, "how_its_cells_were_made": "A learned potential (a NEP) cooled 6 melts of about 100 atoms (starting temperature 1200 K) at 0.7 K/ps, under 0.3 GPa, and another, PET-MAD, annealed them. VASP, in r²SCAN+rVV10 without spin, then relaxed each glass's atoms and volume at 0 K. The melts were cooled under a load, which was chosen to bring six trial glasses near their measured densities. So fast a quench leaves more disorder than a real glass has, and the composition may really crystallise or unmix.", "cell": "Number 5 of 6. One cell's values scatter about the glass's.", "atoms_in_the_cell": {"As": 21, "Ga": 29, "Se": 48}, "structure": {"method": "A learned potential's quench, last relaxed in r²SCAN+rVV10 by our DFT code.", "cubic_cell_side_angstrom": 13.69, "positions_angstrom": {"As": [[12.74, 6.39, 5.53], [10.68, 2.4, 13.49], [6.44, 13.59, 8.61], [2.74, 3.56, 10.55], [5.98, 2.62, 12.8], [10.61, 7.3, 6.46], [5.06, 8.64, 8.4], [0.73, 2.8, 11.89], [6.96, 13.04, 11.04], [1.36, 3.05, 0.57], [3.68, 4.99, 1.4], [4.48, 1.83, 10.99], [12.02, 12.29, 5.56], [7.36, 8.41, 7.47], [4.0, 6.64, 3.28], [1.21, 0.59, 0.77], [13.18, 8.73, 4.94], [0.07, 12.99, 10.78], [7.83, 1.65, 11.48], [1.83, 0.58, 12.01], [12.09, 5.39, 3.3]], "Ga": [[0.43, 12.04, 8.49], [7.93, 11.63, 5.44], [5.4, 5.88, 13.55], [5.49, 8.75, 10.87], [3.05, 1.13, 7.4], [12.73, 7.13, 1.7], [13.41, 3.39, 2.43], [2.99, 6.08, 10.13], [8.11, 8.55, 13.09], [9.29, 1.29, 5.94], [9.13, 4.52, 13.32], [10.64, 13.28, 9.3], [2.9, 3.23, 4.39], [6.94, 8.15, 5.04], [0.16, 10.14, 1.72], [8.32, 6.68, 1.89], [13.54, 8.1, 12.05], [9.83, 5.07, 6.92], [10.05, 3.98, 3.19], [5.41, 11.31, 0.04], [12.82, 11.24, 12.29], [12.2, 5.72, 9.41], [9.58, 12.35, 13.1], [3.57, 10.55, 7.68], [10.0, 3.5, 9.3], [1.89, 12.2, 4.67], [3.53, 0.61, 1.67], [11.04, 9.21, 3.77], [4.49, 10.96, 3.55]], "Se": [[1.11, 10.07, 13.14], [0.68, 6.88, 9.97], [9.17, 7.57, 3.93], [11.55, 9.27, 1.42], [7.85, 10.74, 7.65], [8.85, 3.6, 5.25], [4.06, 12.88, 8.64], [8.01, 10.78, 0.44], [11.74, 12.58, 0.24], [8.22, 4.9, 8.64], [8.72, 0.95, 0.04], [9.15, 1.27, 8.43], [4.47, 2.95, 2.47], [1.07, 13.5, 6.6], [11.59, 0.92, 5.53], [6.38, 7.79, 1.01], [9.12, 11.91, 10.72], [6.77, 10.25, 3.81], [3.9, 7.24, 12.05], [5.52, 13.67, 0.46], [11.2, 2.07, 2.17], [3.94, 13.3, 3.93], [4.4, 2.46, 6.07], [2.33, 5.55, 4.58], [9.87, 6.87, 0.03], [12.11, 0.96, 10.52], [13.65, 6.2, 13.46], [11.36, 7.81, 8.63], [5.93, 6.05, 4.57], [2.99, 10.1, 5.32], [8.01, 4.3, 1.92], [11.63, 9.4, 11.39], [1.54, 10.0, 8.78], [7.76, 8.12, 10.86], [0.85, 2.07, 4.07], [3.85, 10.19, 1.44], [6.02, 2.26, 9.16], [4.02, 6.54, 7.99], [10.13, 11.45, 4.24], [0.9, 8.23, 3.02], [1.58, 2.48, 8.78], [11.9, 3.93, 7.75], [11.12, 4.44, 11.2], [11.68, 11.53, 8.0], [7.38, 0.21, 5.1], [0.12, 12.12, 3.07], [6.94, 4.79, 11.99], [4.67, 10.88, 11.5]]}}, "density": {"method": "The volume that VASP's r²SCAN+rVV10 gave after the learned potential's quench.", "known_error": "It was about 4% under the measured density in 32 chalcogenide glasses and films.", "g_per_cm3": 4.78}, "thermal_conductivity": {"method": "Calculated by the harmonic theory of Allen and Feldman, in r²SCAN+rVV10 without spin, by our plane-wave PAW DFT code. That relaxed the cell's atoms again at its volume, to 0.003 eV/Å, and found its force constants by perturbation theory, at 420 eV and Γ. They were interpolated to 4×4×4 wavevectors, with the long-ranged forces of the Born charges. A mode's diffusivity sums its couplings to the others by the heat flux, and we gave that sum's delta function a Gaussian's standard deviation of 0.5 meV, which is four spacings of the lower half of the modes. The modes have Bose–Einstein statistics, and the structure is frozen at every temperature. Anharmonicity, the long free paths of sound waves, any electrons' heat and a film's interfaces are left out.", "known_error": "It usually reads low, and it failed its check on changes. For about 35 chalcogenide glasses and films at room temperature, it gave a median of about 0.75 of the measured value, and 0.6 to 1.15 for eight in ten. Most bulk selenides read about 0.7, as did Ge₂Sb₂Te₅, the best-measured film, while one laboratory's films and two Te-rich glasses mostly read high. It followed the changes among bulk Ge–Ga–Se glasses, but among like tellurides it did worse than assuming none. Other temperatures are unchecked, and many such glasses soften or crystallise below 600 K.", "at_300_k_w_per_m_k": 0.224, "along_x_y_and_z_at_300_k_w_per_m_k": [0.195, 0.234, 0.243], "by_temperature_w_per_m_k": {"100 K": 0.191, "150 K": 0.21, "200 K": 0.218, "250 K": 0.222, "300 K": 0.224, "400 K": 0.226, "500 K": 0.228, "600 K": 0.228}}, "dielectric_response": {"method": "Perturbation theory in r²SCAN+rVV10 by our DFT code, on one shifted k-point, with the ions' part from the harmonic modes at Γ. One soft mode can dominate that part in a cell.", "known_error": "These weren't checked against measurements, and defect levels in a quenched cell's gap can inflate them. In 99 chalcogenide cells the electronic constant was a median 6% above that of a method in VASP, and the static one 9%.", "electronic_dielectric_constant": 8.44, "static_dielectric_constant": 12.9, "mean_born_charges_e": {"As": 0.51, "Ga": 2.53, "Se": -1.75}}, "run_times": ["r²SCAN+rVV10 relaxation, perturbation theory with a field and Allen–Feldman sums in our DFT code (98 atoms): 2,706 s on 16 vCPUs (AMD EPYC)."]}